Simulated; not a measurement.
{"formula": "GdYAg2Se4", "space_group": "Cmm2", "property": "electric field gradients and quadrupole couplings", "method": {"name": "r²SCAN", "program": "dft", "known_error": "In our tests on 74 crystals, none a known magnet or with a U, 83 quadrupole couplings lay typically 10% from the measured ones, but small ones can be far off, and in four salts with nearly degenerate d orbitals Fe's Mössbauer splittings were mostly 1.6 to 3 times too large."}, "notes": ["The gradients are for atoms at rest. Vzz is the tensor's principal value of largest size. A coupling is the size of eQVzz/h, for the isotope's tabulated quadrupole moment Q (Stone, IAEA, INDC(NDS)-0833, 2021). A site's number counts its element's sites in the structure's order.", "Spin–orbit coupling is left out, which can move the gradients at and beside Gd. In our tests it moved some heavy elements' by next to nothing, and Bi's in Bi₂Se₃ by over half.", "The gradient at Gd is less sure than the known error says: in our tests on three metals, Gd's was 0.4 to 1.6 times the measured one.", "The gradients are those of the magnetic state, whose order, uneven filling of the orbitals or slight distortion can give a site a gradient or an asymmetry that the structure's symmetry forbids. Where it makes a site's atoms differ, the largest is given. An NQR line leaves out the hyperfine field of that order, which would split it.", "The remaining notes are on the crystal's structure and ground state.", "The gap in r²SCAN is typically 20 to 30% too narrow, by our tests.", "r²SCAN can choose the wrong magnetic order, or give one to a crystal that really has none."], "caution": "Some of these results are doubtful; see the notes after them.", "structure": {"cell": {"a": 9.615, "b": 9.62, "c": 4.306}, "sites": [["Ag", "4c", 0.25, 0.25, 0], ["Gd", "2a", 0, 0, 0.2169], ["Y", "2b", 0, 0.5, 0.7796], ["Se", "4d", 0.2031, 0, 0.7244], ["Se", "4e", 0, 0.2999, 0.2716]], "relaxed_in": "r²SCAN", "starting_structure": "a calculated one from the Open Quantum Materials Database"}, "values": {"sites": {"Ag": {"Vzz_1e21_V_per_m2": 5.7, "asymmetry": 0.06}, "Gd": {"Vzz_1e21_V_per_m2": -0.64, "asymmetry": 0.23, "Vzz_axis": "along c", "isotope": "155Gd", "quadrupole_coupling_size_MHz": 19.7, "highest_NQR_line_MHz": 9.95}, "Y": {"Vzz_1e21_V_per_m2": -0.57, "asymmetry": 0.88}, "Se1": {"Vzz_1e21_V_per_m2": 9.32, "asymmetry": 0.59}, "Se2": {"Vzz_1e21_V_per_m2": 8.94, "asymmetry": 0.69}}}, "ground_state": {"method": "r²SCAN", "program": "dft", "energy_above_hull_meV_per_atom": 0, "magnetic_order": "antiferromagnetic"}, "notes_on_the_results": {"notes": ["Where the asymmetry is near 1, Vzz's sign and axis say little."]}, "run_times": {"this_property": ["r²SCAN single point with electric field gradients (16 atoms, 96 k-points, spin-polarised): 26 s on 16 vCPUs (AMD EPYC)."]}}